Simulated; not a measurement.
{"formula": "KLiS", "space_group": "P6_3/mmc", "property": "elastic stiffness", "method": {"name": "r²SCAN, from the stresses under strains of about 1% with the atoms relaxed, at 0 K", "program": "our DFT code", "known_error": "In our tests of r²SCAN on semiconductors and insulators without moments, the bulk modulus was typically 6% from the measured one (167 crystals), and the shear modulus 4%, mostly too high (57)."}, "notes": ["The constants are the independent ones, in Voigt's notation, with x along a and y in the plane of a and b.", "The first three moduli are a polycrystal's, as Hill's means of Reuss's and Voigt's bounds, and they give the sound speeds and the Debye temperature. The hydrostatic bulk modulus is a single crystal's, in the limit of zero pressure. The minimum conductivity is Cahill's estimate of what vibrations alone would carry in the same solid fully disordered, at high temperature, and isn't the crystal's.", "An elastically stable crystal can still have unstable vibrations.", "The remaining notes are on the crystal's structure and ground state.", "A real form can lie above another if it is made at high pressure or temperature. DFT can also misrank two forms, as r²SCAN puts rutile above anatase, and hcp Co above bcc.", "The gap in r²SCAN is typically 20 to 30% too narrow, by our tests."], "caution": "The crystal's structure or ground state is in some doubt; see the notes after the results.", "values": {"bulk_modulus_GPa": 29.6, "shear_modulus_GPa": 21.8, "young_modulus_GPa": 52.6, "poisson_ratio": 0.2, "elastically_stable": true, "elastic_constants_GPa": {"C11": 68.9, "C12": 17.1, "C13": 15.2, "C33": 41.9, "C44": 20.5}, "density_g_per_cm3": 1.9, "hydrostatic_bulk_modulus_GPa": 28.8, "bulk_modulus_bounds_GPa": [28.8, 30.5], "shear_modulus_bounds_GPa": [21.5, 22.2], "universal_anisotropy_index": 0.23, "bulk_over_shear_modulus": 1.36, "young_moduli_along_x_y_z_GPa": [61.3, 61.3, 36.5], "linear_compressibilities_along_x_y_z_per_TPa": [8.5, 8.5, 17.7], "longitudinal_sound_speed_km_per_s": 5.56, "transverse_sound_speed_km_per_s": 3.39, "mean_sound_speed_km_per_s": 3.74, "debye_temperature_K": 393, "minimum_lattice_thermal_conductivity_W_per_m_K": 0.86}, "structure": {"cell": {"a": 4.194, "c": 8.953}, "sites": [["K", "2a", 0, 0, 0], ["Li", "2c", "1/3", "2/3", 0.25], ["S", "2d", "1/3", "2/3", 0.75]], "relaxed_in": "r²SCAN", "starting_structure": "a calculated one from the Materials Project"}, "ground_state": {"method": "r²SCAN", "program": "our DFT code", "energy_above_hull_meV_per_atom": 51, "magnetic_order": "none"}, "repeats": [{"of": "small strains", "report": ["VASP relaxed and strained the crystal again, in r²SCAN.", "Elastic constants in GPa (atoms relaxed under strains of about 1%, x along a and y in the plane of a and b): C₁₁ = 69.6, C₁₂ = 18.2, C₁₃ = 15.3, C₃₃ = 42.2, C₄₄ = 20.7.", "A polycrystal, by Hill's mean: bulk modulus 30.1 GPa, shear modulus 21.9 GPa, Young's modulus 52.9 GPa, Poisson's ratio 0.21.", "In our tests in r²SCAN, its moduli then differed from our DFT code's by 3 to 7%."], "run_times": {"this_calculation": ["The learned potential PET-OMat, finite-difference Hessian to precondition DFT's relaxation, 5 runs (6 atoms): 1 to 12 s each on 4 vCPUs (AMD EPYC), summing to 34 s."]}}], "notes_on_the_results": {"notes": ["The remaining notes are on the crystal's structure and ground state.", "The crystal lies 51 meV per atom above another structure of this formula, one from the Materials Project in space group P4/nmm."]}, "run_times": {"this_property": ["Our DFT code, r²SCAN relaxation in a fixed cell for the elastic constants, 2 runs (6 atoms, 196 k-points, 1 step): 9 to 10 s each on 4 vCPUs (Intel Xeon).", "Our DFT code, r²SCAN relaxation in a fixed cell for the elastic constants, 2 runs (6 atoms, 196 k-points, 3 steps): 7 s each on 16 vCPUs (Intel Xeon).", "Together these used 5.0 vCPU-minutes."]}}